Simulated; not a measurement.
{"formula": "Ac2Mg6Si3", "space_group": "P-62m", "property": "relaxed structure and formation energy", "method": {"name": "r²SCAN", "program": "dft", "known_error": "On alloys and other crystals with few anions or none in our tests, it missed measured formation enthalpies by 0.05 eV per atom and volumes by 1.5% on average."}, "notes": ["A learned potential took the relaxation's first steps, and DFT finished it. No distortion of lower symmetry was looked for, except any that an order of spins or orbitals brings, so the crystal may be unstable against one.", "The values with spin–orbit coupling rest on a further run, with no atom moved. All the others leave it out.", "The hull is built from a list of measured and predicted phases of these elements, in the same method. Most of those were relaxed by a learned potential and then loosely by DFT, which in a few left the potential's cell as it was.", "The states at the Fermi level are averaged over about 0.1 eV.", "A label such as Mg1 counts that element's sites, in the structure's order.", "The formation energy is relative to fcc Ac, hcp Mg and diamond Si.", "Our list of phases has no other structure of this formula, so none was compared.", "Actinium has no stable isotope, so this crystal is radioactive."], "structure": {"cell": {"a": 8.345, "c": 4.421}, "sites": [["Ac", "2c", "1/3", "2/3", 0], ["Mg", "3f", 0.203, 0, 0], ["Mg", "3g", 0.7071, 0, 0.5], ["Si", "3g", 0.3831, 0, 0.5]], "relaxed_in": "r²SCAN", "before_relaxation": {"source": "a calculated one from the Alexandria database", "space_group": "P-62m", "cell": {"a": 8.346, "c": 4.416}, "sites": [["Ac", "2c", "1/3", "2/3", 0], ["Mg", "3f", 0.2032, 0, 0], ["Mg", "3g", 0.708, 0, 0.5], ["Si", "3g", 0.3847, 0, 0.5]]}}, "values": {"formation_energy_eV_per_atom": -0.369, "energy_above_hull_meV_per_atom": 0, "cohesive_energy_eV_per_atom": 3.22, "band_gap_eV": 0.0, "states_at_fermi_level_per_eV_per_atom": 0.12, "unenhanced_sommerfeld_coefficient_mJ_per_K2_per_mol_of_atoms": 0.29, "density_g_per_cm3": 4.26, "volume_Å3_per_atom": 24.24, "magnetic_order": "none", "formation_energy_with_spin_orbit_eV_per_atom": -0.367, "band_gap_with_spin_orbit_eV": 0.0, "states_at_fermi_level_with_spin_orbit_per_eV_per_atom": 0.12, "dimensions_of_bonding": 3, "is_polar": false, "nearest_neighbours_Å": {"Mg–Si": 2.67, "Ac–Si": 3.41}, "neighbours": {"Ac": "6 Si at 3.41 Å and 9 Mg (3 at 3.46 and 6 at 3.70 Å)", "Mg1": "2 Si at 2.67 Å, 6 Mg (2 at 2.93 and 4 at 3.10 Å) and 2 Ac at 3.46 Å", "Mg2": "3 Si (1 at 2.70 and 2 at 2.89 Å), 4 Mg at 3.10 Å and 4 Ac at 3.70 Å", "Si": "5 Mg (2 at 2.67, 1 at 2.70 and 2 at 2.89 Å) and 4 Ac at 3.41 Å"}, "lowest_mixture_of_other_formulas": [{"formula": "AcMg2Si2", "space_group": "P4/mmm", "share_of_atoms": 0.502, "formation_energy_eV_per_atom": -0.483, "structure_is_by_analogy": true}, {"formula": "Ac2Mg17", "space_group": "P6_3/mmc", "share_of_atoms": 0.318, "formation_energy_eV_per_atom": -0.099, "structure_is_by_analogy": true}, {"formula": "Ac4Mg5Si6", "space_group": "Cmc2_1", "share_of_atoms": 0.179, "formation_energy_eV_per_atom": -0.528, "structure_is_from": "Alexandria"}], "energy_above_that_mixture_meV_per_atom": 0}, "notes_on_the_results": {"notes": ["No moments survive from a start with parallel spins.", "It has no gap, as the valence and conduction bands overlap, by at least 0.62 eV.", "With spin–orbit coupling it has no gap, as the valence and conduction bands overlap by at least 0.62 eV. Without it there is none, as they overlap by at least 0.62 eV. The two overlaps come from different k-points, so a change in them needn't all be the coupling's."]}, "run_times": {"relaxation_and_ground_state": ["The learned potential PET-MAD, first guess at the structure, which DFT may not use (11 atoms): 12 s on 4 vCPUs (Intel Xeon).", "r²SCAN single point, 4 runs (11 atoms): from 18 s (200 k-points, light settings) to 68 s (200 k-points, spin-polarised, light settings) on 4 vCPUs (Intel Xeon), summing to 3.3 min.", "r²SCAN relaxation (11 atoms, 225 k-points, 5 steps): 46 s on 16 vCPUs (Intel Xeon).", "r²SCAN single point with band energies, 2 runs (11 atoms, 225 k-points): 29 s (bands at 98 k-points) and 45 s (bands at 243 k-points) on 16 vCPUs (Intel Xeon).", "r²SCAN single point with band energies (11 atoms, 225 k-points, bands at 9 k-points): 37 s on 4 vCPUs (Intel Xeon).", "r²SCAN single point with density of states (11 atoms, 112 k-points, 896-point k-mesh for the density of states): 52 s on 4 vCPUs (Intel Xeon).", "r²SCAN+SOC single point with density of states (11 atoms, 112 k-points, 896-point k-mesh for the density of states): 67 s on 16 vCPUs (Intel Xeon).", "r²SCAN+SOC single point with band energies (11 atoms, 112 k-points, bands at 11 k-points): 36 s on 16 vCPUs (Intel Xeon).", "Together these used 79 vCPU-minutes."]}}